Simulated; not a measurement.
{"film": "amorphous In–Nb oxide (In:Nb = 5:1)", "defect": "one added H", "series": "Added H atoms in amorphous In–Nb oxide (In:Nb = 5:1), from site to site", "method": "Plane-wave PAW DFT in our DFT code, at the one k-point (¼, ¼, ¼) and at the film's own fixed lattice. r²SCAN found the structures, with the middle of a smooth cutoff at 330 eV in the searches and then at 540 eV. HSE06, DD-PBE0 and HISS are single points at those structures, at 510 eV. DD-PBE0 has 1/ε∞ = 0.242 of exact exchange, by the film's calculated ε∞, and HISS is a double range-separated hybrid. An even number of electrons was relaxed without spin, and then tested for a lower magnetic state in r²SCAN, but in the hybrids' single points only at saddles with a narrow gap, and where Nb has about a fifth or more of r²SCAN's highest filled level. \"HSE06, relaxed\" is no single point, but has each structure converged again in HSE06. At each charge DFT relaxed starting structures about the site, and for a full shell that stayed there a learned potential proposed more. The lowest form at the site was taken, which needn't be the lowest in the cell. Where hops were searched, it then settled, step by step, into any lower minimum that it reaches with its electrons kept, either over less than 0.2 eV or, if that minimum is no hop away, by a way no higher than its lowest hop. Values are for the settled form unless they say otherwise. No search was made for single electrons on one or two Nb ions, which r²SCAN may not hold. H was searched throughout one sphere, of radius 3.5 Å about an O, so its forms lie at different places. At +1 it's a hydroxyl. At −1 it was searched as H⁻ on metal, and separately as a hydroxyl beside two electrons that metals trap within 4.2 Å of the H, and a level takes the lower of those in each method unless it says otherwise. That second search mostly began by drawing two metals together as the O between them made way, or by making room for a lone pair on any Sn, Sb or Ge. It had no learned potential, hops or settling, so how fast its form arises is unknown, and charge 0 wasn't started from it. A formation energy has the Fermi level at the conduction edge, counts O from ½O₂ and H from ½H₂ at rest, and has Kumagai and Oba's correction for a charge's images. A level (q/q′) is the Fermi level at which those charges tie. Levels are counted from the same method's conduction edge in the perfect cell, with its atoms at rest, so a negative one is in the gap and a positive one in the band. That edge is at Γ, from a 2×2×2 mesh. Electrons that spread over more than a quarter of the atoms are the band's, and give no value. Atoms' shares and charges, lengths and harmonic wavenumbers are r²SCAN's. A free energy adds the ideal gas and three modes for each atom that comes or goes, and no other change in the film's vibrations or edges. To see whether the glass itself had relaxed, each full shell's form was undone, with any missing O put back in the best of up to 25 holes. A form one hop away wasn't, and may include such a gain. It's the end of one of the lowest few hops, and others may end lower. A metal counts as bonded to O and to H within 2.65 and 2.45 Å for In and 2.65 and 2.35 Å for Nb. A bond to O is broken or made if it passes that by 0.15 Å on both sides. Coordinates are in Å from the O, the vacant site, the H or the middle of two H.", "film's_making": "The film is modelled by 6 cubic and periodic cells of 160 atoms, with no surface and no hydrogen of their own. They're fully oxidised (In at +3, Nb at +5), so no cation dopes them, and they have no carriers. A learned potential cooled each from a melt, at 30 K/ps from 1,900 to 700 K, at no pressure. Its cations began mixed at random, and cells so small can't show whether they would separate. r²SCAN relaxed the cells to zero pressure, though a cube keeps a shear stress, mostly of 1 to 2 GPa, and aged them: it put a vacancy (neutral, and +2) or a proton at each O, or a hydride beside each metal atom, relaxed, undid that and relaxed again, and kept forms that were over 0.04 eV lower with no O–O or metal–metal bond. A wider search can still find lower ones. A sputtered or ALD film isn't made so, and its structure may differ.", "known_errors": "A random sample of defects was repeated, across some tens of amorphous oxides of In or Sn with various other cations. At the same structures, 34 r²SCAN levels differed in VASP by 0.03 eV, and 70 formation energies by 0.05 (root mean squares; 2 and 4% of the gap). From each method's conduction edge, 136 levels lay on average 0.53 eV higher in r²SCAN than in the RPA with G₀W₀'s edge, and 0.38 higher in HSE06 (20 and 14% of G₀W₀'s gap). DD-PBE0's and HISS's differed from the RPA's by 2 and 4% of it (root mean squares), though their gaps are 19 and 23% wider. None of those was a one-electron level, or that of a hydroxyl's own search. At 16 sites in ten oxides with other cations than In, Ga and Zn, about 50% more starts were added to r²SCAN's search for a hydroxyl at −1. Fourteen kept their energy within 0.05 eV. One came out 0.09 eV higher, and one 0.74 lower, which lowers its level by about a third of r²SCAN's gap. The following tests are of the same methods in amorphous In–Ga–Zn oxides. At 34 sites r²SCAN's search was repeated with twice the effort and another seed. Of their 60 forms, 49 kept their energy within 0.05 eV. Seven came out lower, by up to 0.4 eV (about 30% of r²SCAN's gap), and four higher, by up to 0.75. Forms in five compositions were relaxed again in cells eight times as large, in r²SCAN at the lower cutoff and with no new search. Some bare vacancies then gave their electrons to the band, and fell by 0.4 to 1.5 eV (30% of r²SCAN's gap or more), so the small cell can hold forms that a film wouldn't. They were all three neutral ones whose filled level lay within 0.3 eV of the conduction edge, three of 13 from there to 0.7, and seven of nine at +1 within 0.6, but none of 13 deeper forms. With electrons kept at the defect, 39 levels moved by 0.05 eV (root mean square; 4% of that gap), and 81 formation energies by 0.06, but 20 others, in which more than five atoms move over 0.5 Å, by 0.18 (15%). Those tests were made before the hydroxyl was searched at −1. With about twice the starts its energy stayed within 0.05 eV at 17 of 24 sites, fell at six, by up to 0.3 eV (about 25% of r²SCAN's gap), and rose at one, by 0.4. A site then also starts from the whole cell's other minima, which lowered about one in eight, by a median of 0.3 eV and up to 1.2. Others may be missed by as much. In cells eight times as large, 20 forms with two electrons trapped beside one H were relaxed again too. Five of the nine whose filled level lay over r²SCAN's conduction edge or within 0.3 eV of it gave them to the band, but none of 11 deeper ones. With their electrons kept, their levels moved by 0.05 eV (root mean square; 3% of r²SCAN's gap). With the hydroxyl, 13 r²SCAN levels differed in VASP by 0.02 eV (2% of the gap), and 11 lay on average 0.57 eV over the RPA's, HSE06's 0.36 over, DD-PBE0's 0.04 under and HISS's 0.06 over (19, 12, 1 and 2% of G₀W₀'s gap). The correction for images puts its whole charge at the H, which by a model of two point charges lowers its level by about 0.02 eV.", "lab_check": "Nothing that this method gives for defects in this film has been checked against measurements. Against six measured amorphous oxides with Sn or Mg, HSE06's gaps were on average 31% too narrow, and HISS's and DD-PBE0's 12 and 15% off (root mean squares). What follows is of the same method in oxides of In, Ga and Zn alone. We found no measured thermodynamic level or formation energy of this defect in an amorphous film, so those and their trends with composition are unchecked. r²SCAN and HSE06 make H a shallow donor in crystalline ZnO, In₂O₃ and β-Ga₂O₃, as H or muonium is observed to be, while DD-PBE0 and HISS put its (+1/−1) level 0.3 eV under β-Ga₂O₃'s conduction edge. In dense amorphous InGaZnO₄ each method makes the lowest H⁺ stabler than the lowest H⁻ up to the conduction edge, in all eight cells, and in HSE06 no neutral atom was stable at any of 58 sites, as measured carriers and muons imply. A hydroxyl beside two trapped electrons, which was searched after that check, is stabler than the cell's lowest H⁺ at the edge in one of them in DD-PBE0 and HISS, and in none in r²SCAN or HSE06. With no bar set, H⁻'s filled level there (at the 50 or so sites where it stood out from the valence band) was on average 27% shallower in HSE06 than a measured state that grows with H but may be OH's, and 3 to 6% deeper in HISS and DD-PBE0. Five of hydrogen's harmonic wavenumbers in crystalline ZnO and In₂O₃ were 5.3% from measured ones in r²SCAN (root mean square, with the stretches' anharmonicity taken out), which just misses our bar of 5%. HSE06's gap of amorphous InGaZnO₄ is 21% under measured ones, and DD-PBE0's and HISS's are 8 to 9% over.", "cell": {"atoms": "In50 Nb10 O100", "side_Å": 12.79, "film's_density_g/cm³": 6.45}, "site": "cell 5, site 85, an O that was chosen at random, apart from its cell's others", "cell's_gap_eV": {"r²SCAN": 1.86, "HSE06": 2.85, "DD-PBE0": 3.49, "HISS": 3.79, "HSE06, relaxed": 2.92}, "calculated_static_permittivity_in_the_correction": 19.2, "charges": [{"charge": "+1", "starting_structures": "54, of which 16 went to another place or bonding", "hydrogen_is": "a hydroxyl", "hydrogen": [{"nearest_O_Å": 0.978, "next_O_Å": 2.07, "between_those_O_Å": 2.98, "nearest_O's_metals": "In at 2.25 Å (6 O), In at 2.31 Å (6 O), In at 2.38 Å (6 O)", "Bader_charge_e": 0.58}], "from_the_chosen_site_Å": 3.38, "film's_change": {"furthest_move": "O by 0.97 Å", "move_over_0.5_Å": "2 O", "bonds_broken": "2 In–O", "bonds_made": "2 In–O"}, "atoms_within_3.5_Å_xyz": "H 0.00 0.00 0.00; O 0.70 -0.02 0.68; O -1.32 -0.92 -1.31; O 0.27 2.47 -0.50; In 2.38 -1.04 -0.42; In 0.06 -1.65 2.19; In -2.73 -0.77 0.24; In 1.25 2.18 1.40; O -1.86 -0.56 2.32; In 0.90 1.77 -2.33; O -2.72 1.36 0.47; O 2.67 0.88 -1.43; O -1.31 -2.75 0.89; Nb -1.68 2.68 -0.26; O 1.74 -2.44 1.20; In -0.86 -2.99 -1.13; O -0.92 2.84 1.72", "H's_wavenumbers_cm⁻¹": [3508, 970, 807], "formation_energy_eV": {"r²SCAN": -0.67, "HSE06": -0.59, "DD-PBE0": -0.3, "HISS": -0.31, "HSE06, relaxed": -0.55}, "of_which_the_images'_correction_in_r²SCAN_eV": 0.07, "to_add_for_a_free_energy_eV": {"for its H, against 0.05 bar of H₂": {"100 °C": 0.44}}}, {"charge": "0", "searched_without": "any start from the hydroxyl beside trapped electrons, which with one electron may be a form too, and the lowest", "starting_structures": "2, of which 2 gave electrons to the conduction band", "no_form": "r²SCAN found none here, and the hybrids weren't tried."}, {"charge": "−1", "searched_as": "H⁻ on metal", "starting_structures": "45, of which 7 went to another place or bonding and 11 gave electrons to the conduction band", "hydrogen_is": "H on metal", "hydrogen": [{"nearest_O_Å": 2.497, "its_metals": "In at 1.75 Å (4 O), In at 2.13 Å (6 O)", "Bader_charge_e": -0.4}], "from_the_chosen_site_Å": 3.55, "film's_change": {"furthest_move": "In by 1.67 Å", "move_over_0.5_Å": "1 In and 2 O", "bonds_broken": "4 In–O and 1 Nb–O", "bonds_made": "3 In–O"}, "atoms_within_3.5_Å_xyz": "H 0.00 0.00 0.00; In -0.79 -1.26 -0.92; In 0.36 2.10 -0.20; O 0.48 -1.05 2.21; O -1.07 1.73 1.45; O 1.45 -2.07 -0.69; O 1.98 0.89 -1.60; O 1.70 1.64 1.36; O -2.63 -0.06 -0.81; O -0.63 1.91 -1.99; O -0.16 -1.06 -2.88; In 0.33 1.11 2.84; In -2.81 0.70 1.20; Nb 2.68 -0.77 -1.45; O -2.15 -2.64 -0.24", "H's_wavenumbers_cm⁻¹": [1758, 801, 647], "highest_filled_Kohn–Sham_level_with_over_8%_on_H,_where_near_or_over_the_valence_edge_eV": {"r²SCAN": -1.63, "HSE06": -2.46, "DD-PBE0": -3.09, "HISS": -3.27, "HSE06, relaxed": -2.49}, "formation_energy_eV": {"r²SCAN": 1.03, "HSE06": 0.82, "DD-PBE0": 0.53, "HISS": 0.4, "HSE06, relaxed": 0.8}, "of_which_the_images'_correction_in_r²SCAN_eV": 0.06, "to_add_for_a_free_energy_eV": {"for its H, against 0.05 bar of H₂": {"100 °C": 0.31}}}, {"charge": "−1", "searched_as": "a hydroxyl beside two trapped electrons", "starting_structures": "86, of which 31 gave electrons to the conduction band, 11 trapped their charge elsewhere in the film and 12 went to another place or bonding", "hydrogen_is": "a hydroxyl", "hydrogen": [{"nearest_O_Å": 0.979, "next_O_Å": 1.72, "between_those_O_Å": 2.69, "nearest_O's_metals": "In at 2.22 Å (4 O), Nb at 2.26 Å (6 O), In at 2.27 Å (7 O)", "Bader_charge_e": 0.61}], "trapped_electrons": {"of_the_highest_filled_level": "In with 4 O has 23% (and gains 0.66 e), In with 6 O has 15% (and gains 0.42 e)", "closest_of_those_metals": "In–In at 2.86 Å, against 3.30 in the perfect film"}, "from_the_chosen_site_Å": 2.84, "film's_change": {"furthest_move": "O by 3.72 Å", "move_over_0.5_Å": "2 O and 2 In", "bonds_broken": "7 In–O", "bonds_made": "4 In–O and 1 Nb–O"}, "atoms_within_3.5_Å_xyz": "H 0.00 0.00 0.00; O -0.11 0.28 -0.93; O 0.01 -0.63 1.59; O 0.92 -1.85 -1.52; In -1.50 -1.31 -1.64; O 2.59 -0.15 -0.09; O 1.13 2.23 0.82; O -1.62 1.99 0.73; In -0.21 2.55 -0.82; Nb 1.80 -0.27 -2.00; In -0.27 1.62 2.23; In 2.02 -1.61 1.29; Nb -1.44 -1.49 2.46; O 1.45 1.53 -2.53; O -2.97 -0.93 1.39", "H's_wavenumbers_cm⁻¹": [3410, 1019, 970], "trapped_electrons'_Kohn–Sham_level_eV": {"r²SCAN": -1.02, "HSE06": -1.62, "DD-PBE0": -2.24, "HISS": -2.17, "HSE06, relaxed": -1.77}, "formation_energy_eV": {"r²SCAN": 0.29, "HSE06": 0.17, "DD-PBE0": -0.13, "HISS": -0.06, "HSE06, relaxed": 0.03}, "of_which_the_images'_correction_in_r²SCAN_eV": 0.04, "to_add_for_a_free_energy_eV": {"for its H, against 0.05 bar of H₂": {"100 °C": 0.45}}, "relaxed_at_+1,_in_r²SCAN_at_the_lower_cutoff": {"over_the_form_given_at_+1_eV": 1.4, "film's_furthest_atom_from_its_first_place_Å": 3.47}}], "level_(+1/−1)_from_the_conduction_edge_eV": {"r²SCAN": 0.48, "HSE06": 0.38, "DD-PBE0": 0.08, "HISS": 0.13, "HSE06, relaxed": 0.29}, "that_level_with_each_form_at_−1_eV": {"searched as H⁻ on metal": {"r²SCAN": 0.85, "HSE06": 0.7, "DD-PBE0": 0.41, "HISS": 0.35, "HSE06, relaxed": 0.68}, "searched as a hydroxyl beside two trapped electrons": {"r²SCAN": 0.48, "HSE06": 0.38, "DD-PBE0": 0.08, "HISS": 0.13, "HSE06, relaxed": 0.29}}, "stable_charge_at_the_conduction_edge,_before_any_hop": {"r²SCAN": "+1", "HSE06": "+1", "DD-PBE0": "+1", "HISS": "+1", "HSE06, relaxed": "+1"}, "those_methods_agree_on_it": true, "notes": ["In the first form at −1, it settled outside the places or the bonding that were searched, and the values are for where it went.", "In the first form at −1, the film doesn't go back once the defect is undone, but in r²SCAN stays 0.17 eV over where it began.", "In the second form at −1, the film doesn't go back once the defect is undone, but in r²SCAN stays 1.64 eV over where it began."], "note_on_the_runs": "A run of rough relaxations has up to four, with the time of all and the steps of the longest.", "run_times": ["rough r²SCAN relaxations of a search, in our DFT code, 57 runs (160 to 161 atoms): 65 to 1,904 s each on 4 vCPUs (AMD EPYC, AMD EPYC 9755, Intel Xeon).", "relaxations with a learned potential, and not DFT, 2 runs (161 atoms): 6 to 7 s each on one shared H100.", "r²SCAN relaxation and single point, in our DFT code, 6 runs (160 to 161 atoms): 280 to 906 s each on 8 vCPUs (AMD EPYC 9755, Intel Xeon).", "single points in HSE06, DD-PBE0, HISS, with the search for lower states, in our DFT code, 3 runs (160 to 161 atoms): 42 to 64 s each on one H100.", "HSE06 relaxation and single point, in our DFT code, 3 runs (160 to 161 atoms): 22 to 28 s each on one H100.", "r²SCAN force constants by finite differences, in our DFT code, 3 runs (161 atoms): 211 to 558 s each on 8 vCPUs (AMD EPYC 9755, Intel Xeon).", "the molecule H₂ in each method, in our DFT code (2 atoms): 97 s on 8 vCPUs (AMD EPYC).", "single points in HSE06, DD-PBE0, HISS, with the search for lower states, in our DFT code (161 atoms): 1,866 s on 16 vCPUs (Intel Xeon).", "HSE06 relaxation and single point, in our DFT code (161 atoms): 540 s on 16 vCPUs (AMD EPYC).", "single points in r²SCAN, HSE06, DD-PBE0, HISS, with the search for lower states, in our DFT code (160 atoms): 129 s on one H100.", "single points in HSE06, with the search for lower states, in our DFT code (160 atoms): 37 s on one H100."]}